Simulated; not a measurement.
{"formula": "LaPmO2Br2", "space_group": "P4mm", "property": "effective masses", "method": {"name": "r²SCAN+rVV10 without spin–orbit coupling or phonons, as the bare bands' conductivity masses, averaged over each edge's carriers at 300 K", "program": "Our DFT code and BoltzTraP2 26.3.1", "known_error": "We have no test with 4f electrons in the core, and in our tests against HSE06 with spin–orbit coupling, r²SCAN's mean masses were 8% off for the electrons of 12 semiconductors and 13% off for the holes of nine, which were mostly too light."}, "notes": ["A carrier's mass is the harmonic mean over directions.", "The distance to the next band is the least at one k-point, among the states within 0.1 eV of the edge.", "Real 4f levels, which are left out, can lie within the gap, and then take the place of a band edge.", "The remaining notes are on the crystal's structure and ground state.", "Pm is calculated as trivalent, with its 4f electrons held in the core, so their moment and levels are left out. Its PAW file is pslibrary's, regenerated with an added f projector that was set by agreement with VASP.", "The gap in r²SCAN+rVV10 is usually too narrow, but the 4f levels that are left out, above all Pr's and Tb's, can really lie inside a wide gap, and make the real one narrower still."], "caution": "The crystal's structure or ground state is in some doubt; see the notes after the results.", "structure": {"cell": {"a": 4.077, "c": 7.449}, "sites": [["La", "1a", 0, 0, 0], ["Pm", "1b", 0.5, 0.5, 0.3172], ["O", "2c", 0.5, 0, 0.1637], ["Br", "1a", 0, 0, 0.518], ["Br", "1b", 0.5, 0.5, 0.796]], "relaxed_in": "r²SCAN+rVV10", "starting_structure": "a calculated one from the Open Quantum Materials Database"}, "values": {"electron_mass_mₑ": 0.78, "electron_masses_by_direction_mₑ": {"in the ab plane": 0.61, "along c": 1.8}, "electron_density_of_states_mass_mₑ": 0.83, "effective_density_of_conduction_states_at_300_K_per_cm3": 1.9e+19, "conduction_bottom_at": "Γ", "distance_to_the_next_conduction_band_eV": 0.53, "hole_mass_mₑ": 1.5, "hole_masses_by_direction_mₑ": {"in the ab plane": 1.6, "along c": 1.3}, "hole_density_of_states_mass_mₑ": 2.7, "effective_density_of_valence_states_at_300_K_per_cm3": 1.1e+20, "valence_top_at": "Γ", "distance_to_the_next_valence_band_eV": 0.0}, "ground_state": {"method": "r²SCAN+rVV10", "program": "our DFT code", "energy_above_hull_meV_per_atom": 5, "magnetic_order_without_4f_moments": "none"}, "notes_on_the_results": {"notes": ["Two bands meet at the valence top, to within 5 meV.", "The remaining notes are on the crystal's structure and ground state.", "The crystal's strongest bonds, judged by their lengths, formed layers before its relaxation, and now form a three-dimensional network."]}, "run_times": {"this_property": ["Our DFT code, r²SCAN+rVV10 single point with band energies, 3 runs (6 atoms, 64 k-points): from 9 s (bands at 125 k-points) to 22 s (bands at 175 k-points) on 4 vCPUs (Intel Xeon), summing to 47 s.", "Our DFT code, r²SCAN+rVV10 single point with band energies, 3 runs (6 atoms, 64 k-points): from 8 s (bands at 260 k-points) to 13 s (bands at 320 k-points) on 16 vCPUs (Intel Xeon), summing to 34 s.", "BoltzTraP2, band interpolation and Boltzmann transport (6 atoms, 4 bands, 582 irreducible k-points): 20 s on 4 vCPUs (AMD EPYC).", "Together these used 14 vCPU-minutes."]}}